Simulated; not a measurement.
{"series": "interstitial H in a stack of ZrO₂/SiO₂ on Si(001), by its depth at interface 3, the second interface of SiO₂ with ZrO₂", "what_changes": "its depth, and with it the local bonds and strain, and the potential of any built-in field, which in a glass is an accident of this small cell", "about": "These values are gathered from the members' own records, and the series may have further members that aren't given here. A pair of members is compared in the methods that have both. The methods disagree on it if two put it in opposite orders, each by more than any stated margin, and it's otherwise too close to tell if one is within that margin. Signs are counted likewise. A percentage is null where the mean size is within the margin. Agreement between methods doesn't show that they're right.", "quantities": [{"quantity": "the formation energy of charge +1, in eV, with atoms exchanged with their elements and the Fermi level at the valence edge of Si", "methods_and_checks": ["Plane-wave PAW DFT, with waves that fade out about a cutoff of 510 eV and end at 561, the one k-point (¼, ¼, ¼) and 0.01 eV of Gaussian smearing. The meta-GGA r²SCAN and the screened hybrid HSE06 each relaxed all the atoms, at a fixed lattice. Each cell is a periodic stack of 200 to 350 atoms or so, and a charge's images are corrected for in a model of layered dielectrics. Each charge has the lowest form that a search found near that site with the charge kept at the defect. Where a level lies outside the stack's gap, one of its charges is only metastable, and may lie several eV over a form that gives its carrier to the bands. A layer's band edges are calculated apart, in the same functional on a k-mesh, and lined up by the potential at its inner atoms. They are the bulk material's, and lack a thin layer's confinement, though a monolayer's are those of the lone sheet. A crystal's have r²SCAN's shift from spin–orbit coupling, which nothing else has, and a glass's lie in the tails of its bands. Against 10 measured levels of dangling bonds at Si and SiC under SiO₂, HSE06 was 0.58 eV off on average (28% of the gap). That failed our check, as it did no better between like cases than predicting no change. On Si its +1/0 levels were on average 0.31 eV too low (28%), and its 0/−1 levels 0.13 eV too high (12%). On SiC those of a C adatom over a second-layer C, which may not be the measured centre, were 2.01 eV too high (62%). Against 46 measured levels of main-group defects in bulk crystals, placed in the middle of such stacks' channels, HSE06 gave a value for 43, and was 0.13 eV off on average (7% of the gap). That missed our marks, but beat predicting no change between like cases. Against 24 measured levels of transition metals placed likewise, HSE06 was 0.18 eV off on average (13% of the gap). That passed our check. Against 9 measured levels in insulators, which are less surely assigned, HSE06 gave a value for 7, and was 0.54 eV off on average (8% of the insulator's calculated gap), mostly too low. That missed our marks, but beat predicting no change between like cases. Against 36 measured valence offsets at insulators, HSE06 was 0.73 eV off on average (36% of their size), mostly too low. That missed our marks, but beat predicting no change between like cases. HSE06's isotropic hyperfine couplings were a median of 22% from 9 measured ones. That missed our marks, but beat predicting no change between like cases."], "members": [{"member": "4.9 Å into the amorphous ZrO₂ from interface 2, the first interface of SiO₂ with ZrO₂ (started beside O193)", "note": "In charge −1 the atoms ended in different forms in HSE06 and r²SCAN, so part of their difference is one of structure.", "HISS": 0.02, "r²SCAN": 0.49}, {"member": "2.0 Å into the amorphous ZrO₂ from interface 3, the second interface of SiO₂ with ZrO₂ (started beside O226)", "note": "In a cell of twice the area, charge −1 relaxed to other bonds, which is part of its change there.", "HSE06": -0.13, "HISS": -0.3, "r²SCAN": 0.19}, {"member": "2.0 Å into the amorphous ZrO₂ from interface 3, the second interface of SiO₂ with ZrO₂ (started beside O184)", "note": "In HSE06's charge 0 the H is no atom or hydride, but still a proton on an anion, and each electron beyond charge +1 lies on the stack's own atoms beside it. In a cell of twice the area, charge −1 relaxed to other bonds, which is part of its change there.", "HSE06": -0.13, "HISS": -0.3, "r²SCAN": 0.19}, {"member": "1.6 Å into the amorphous ZrO₂ from interface 3, the second interface of SiO₂ with ZrO₂ (started beside O235)", "HSE06": -0.01, "r²SCAN": 0.3}, {"member": "1.4 Å into the amorphous ZrO₂ from interface 3, the second interface of SiO₂ with ZrO₂ (started beside O159)", "note": "In HSE06's charge 0 the H is no atom or hydride, but still a proton on an anion, and each electron beyond charge +1 lies on the stack's own atoms beside it. A cell of twice the area moves HSE06's energy of charge −1 by -0.45 eV, so the values aren't converged to better than that. In a cell of twice the area, charge −1 relaxed to other bonds, which is part of its change there.", "HISS": -0.6, "r²SCAN": -0.09}, {"member": "1.2 Å into the amorphous SiO₂ from interface 3, the second interface of SiO₂ with ZrO₂ (started beside O223)", "HSE06": 0.29, "HISS": 0.12, "r²SCAN": 0.64}, {"member": "2.7 Å into the amorphous SiO₂ from interface 3, the second interface of SiO₂ with ZrO₂ (started beside O145)", "note": "In charge −1 the atoms ended in different forms in HSE06 and r²SCAN, so part of their difference is one of structure.", "HSE06": -0.15, "HISS": -0.33, "r²SCAN": 0.2}, {"member": "2.7 Å into the amorphous SiO₂ from interface 3, the second interface of SiO₂ with ZrO₂ (started beside O186)", "note": "In a cell of twice the area, charge −1 relaxed to other bonds, which is part of its change there.", "HSE06": -0.14, "HISS": -0.33, "r²SCAN": 0.21}]}, {"quantity": "the level +1/−1, in eV over the valence edge of Si", "methods_and_checks": ["Plane-wave PAW DFT, with waves that fade out about a cutoff of 510 eV and end at 561, the one k-point (¼, ¼, ¼) and 0.01 eV of Gaussian smearing. The meta-GGA r²SCAN and the screened hybrid HSE06 each relaxed all the atoms, at a fixed lattice. Each cell is a periodic stack of 200 to 350 atoms or so, and a charge's images are corrected for in a model of layered dielectrics. Each charge has the lowest form that a search found near that site with the charge kept at the defect. Where a level lies outside the stack's gap, one of its charges is only metastable, and may lie several eV over a form that gives its carrier to the bands. A layer's band edges are calculated apart, in the same functional on a k-mesh, and lined up by the potential at its inner atoms. They are the bulk material's, and lack a thin layer's confinement, though a monolayer's are those of the lone sheet. A crystal's have r²SCAN's shift from spin–orbit coupling, which nothing else has, and a glass's lie in the tails of its bands. Against 10 measured levels of dangling bonds at Si and SiC under SiO₂, HSE06 was 0.58 eV off on average (28% of the gap). That failed our check, as it did no better between like cases than predicting no change. On Si its +1/0 levels were on average 0.31 eV too low (28%), and its 0/−1 levels 0.13 eV too high (12%). On SiC those of a C adatom over a second-layer C, which may not be the measured centre, were 2.01 eV too high (62%). Against 46 measured levels of main-group defects in bulk crystals, placed in the middle of such stacks' channels, HSE06 gave a value for 43, and was 0.13 eV off on average (7% of the gap). That missed our marks, but beat predicting no change between like cases. Against 24 measured levels of transition metals placed likewise, HSE06 was 0.18 eV off on average (13% of the gap). That passed our check. Against 9 measured levels in insulators, which are less surely assigned, HSE06 gave a value for 7, and was 0.54 eV off on average (8% of the insulator's calculated gap), mostly too low. That missed our marks, but beat predicting no change between like cases. Against 36 measured valence offsets at insulators, HSE06 was 0.73 eV off on average (36% of their size), mostly too low. That missed our marks, but beat predicting no change between like cases. HSE06's isotropic hyperfine couplings were a median of 22% from 9 measured ones. That missed our marks, but beat predicting no change between like cases."], "members": [{"member": "in charge +1, 4.9 Å into the amorphous ZrO₂ from interface 2, the first interface of SiO₂ with ZrO₂; in charge −1, 4.7 Å into the amorphous ZrO₂ from interface 3, the second interface of SiO₂ with ZrO₂ (started beside O193)", "note": "In charge −1 the atoms ended in different forms in HSE06 and r²SCAN, so part of their difference is one of structure.", "HSE06": 0.29, "HISS": 0.44, "TASK": -0.07, "r²SCAN": -0.01}, {"member": "in charge +1, 2.0 Å into the amorphous ZrO₂ from interface 3, the second interface of SiO₂ with ZrO₂; in charge −1, 3.3 Å into the amorphous ZrO₂ from interface 3, the second interface of SiO₂ with ZrO₂ (started beside O226)", "note": "In a cell of twice the area, charge −1 relaxed to other bonds, which is part of its change there.", "HSE06": 0.49, "HISS": 0.65, "TASK": 0.09, "r²SCAN": 0.14}, {"member": "in charge +1, 2.0 Å into the amorphous ZrO₂ from interface 3, the second interface of SiO₂ with ZrO₂; in charge −1, 3.3 Å into the amorphous ZrO₂ from interface 3, the second interface of SiO₂ with ZrO₂ (started beside O184)", "note": "In HSE06's charge 0 the H is no atom or hydride, but still a proton on an anion, and each electron beyond charge +1 lies on the stack's own atoms beside it. In a cell of twice the area, charge −1 relaxed to other bonds, which is part of its change there.", "HSE06": 0.49, "HISS": 0.65, "TASK": 0.09, "r²SCAN": 0.14}, {"member": "in charge +1, 1.6 Å into the amorphous ZrO₂ from interface 3, the second interface of SiO₂ with ZrO₂; in charge −1, 2.6 Å into the amorphous ZrO₂ from interface 3, the second interface of SiO₂ with ZrO₂ (started beside O235)", "HSE06": 0.69, "HISS": 0.88, "TASK": 0.35, "r²SCAN": 0.34}, {"member": "in charge +1, 1.4 Å into the amorphous ZrO₂ from interface 3, the second interface of SiO₂ with ZrO₂; in charge −1, 1.8 Å into the amorphous ZrO₂ from interface 3, the second interface of SiO₂ with ZrO₂ (started beside O159)", "note": "In HSE06's charge 0 the H is no atom or hydride, but still a proton on an anion, and each electron beyond charge +1 lies on the stack's own atoms beside it. A cell of twice the area moves HSE06's energy of charge −1 by -0.45 eV, so the values aren't converged to better than that. In a cell of twice the area, charge −1 relaxed to other bonds, which is part of its change there.", "HSE06": 0.52, "HISS": 0.67, "TASK": 0.26, "r²SCAN": 0.27}, {"member": "in charge +1, 1.2 Å into the amorphous SiO₂ from interface 3, the second interface of SiO₂ with ZrO₂; in charge −1, 2.2 Å into the amorphous SiO₂ from interface 3, the second interface of SiO₂ with ZrO₂ (started beside O223)", "HSE06": 0.52, "HISS": 0.71, "TASK": 0.2, "r²SCAN": 0.21}, {"member": "in charge +1, 2.7 Å into the amorphous SiO₂ from interface 3, the second interface of SiO₂ with ZrO₂; in charge −1, 2.2 Å into the amorphous SiO₂ from interface 3, the second interface of SiO₂ with ZrO₂ (started beside O145)", "note": "In charge −1 the atoms ended in different forms in HSE06 and r²SCAN, so part of their difference is one of structure.", "TASK": 0.4}, {"member": "in charge +1, 2.7 Å into the amorphous SiO₂ from interface 3, the second interface of SiO₂ with ZrO₂; in charge −1, 2.0 Å into the amorphous SiO₂ from interface 4, the lower (001) face of Si under SiO₂ (started beside O186)", "note": "In a cell of twice the area, charge −1 relaxed to other bonds, which is part of its change there.", "HSE06": 0.45, "HISS": 0.62, "TASK": 0.08, "r²SCAN": 0.16}]}, {"quantity": "the formation energy of charge −1, in eV, with atoms exchanged with their elements and the Fermi level at the valence edge of Si", "methods_and_checks": ["Plane-wave PAW DFT, with waves that fade out about a cutoff of 510 eV and end at 561, the one k-point (¼, ¼, ¼) and 0.01 eV of Gaussian smearing. The meta-GGA r²SCAN and the screened hybrid HSE06 each relaxed all the atoms, at a fixed lattice. Each cell is a periodic stack of 200 to 350 atoms or so, and a charge's images are corrected for in a model of layered dielectrics. Each charge has the lowest form that a search found near that site with the charge kept at the defect. Where a level lies outside the stack's gap, one of its charges is only metastable, and may lie several eV over a form that gives its carrier to the bands. A layer's band edges are calculated apart, in the same functional on a k-mesh, and lined up by the potential at its inner atoms. They are the bulk material's, and lack a thin layer's confinement, though a monolayer's are those of the lone sheet. A crystal's have r²SCAN's shift from spin–orbit coupling, which nothing else has, and a glass's lie in the tails of its bands. Against 10 measured levels of dangling bonds at Si and SiC under SiO₂, HSE06 was 0.58 eV off on average (28% of the gap). That failed our check, as it did no better between like cases than predicting no change. On Si its +1/0 levels were on average 0.31 eV too low (28%), and its 0/−1 levels 0.13 eV too high (12%). On SiC those of a C adatom over a second-layer C, which may not be the measured centre, were 2.01 eV too high (62%). Against 46 measured levels of main-group defects in bulk crystals, placed in the middle of such stacks' channels, HSE06 gave a value for 43, and was 0.13 eV off on average (7% of the gap). That missed our marks, but beat predicting no change between like cases. Against 24 measured levels of transition metals placed likewise, HSE06 was 0.18 eV off on average (13% of the gap). That passed our check. Against 9 measured levels in insulators, which are less surely assigned, HSE06 gave a value for 7, and was 0.54 eV off on average (8% of the insulator's calculated gap), mostly too low. That missed our marks, but beat predicting no change between like cases. Against 36 measured valence offsets at insulators, HSE06 was 0.73 eV off on average (36% of their size), mostly too low. That missed our marks, but beat predicting no change between like cases. HSE06's isotropic hyperfine couplings were a median of 22% from 9 measured ones. That missed our marks, but beat predicting no change between like cases."], "members": [{"member": "4.7 Å into the amorphous ZrO₂ from interface 3, the second interface of SiO₂ with ZrO₂ (started beside O193)", "note": "In charge −1 the atoms ended in different forms in HSE06 and r²SCAN, so part of their difference is one of structure.", "HSE06": 0.76, "HISS": 0.91, "r²SCAN": 0.48}, {"member": "3.3 Å into the amorphous ZrO₂ from interface 3, the second interface of SiO₂ with ZrO₂ (started beside O226)", "note": "In a cell of twice the area, charge −1 relaxed to other bonds, which is part of its change there.", "HSE06": 0.84, "HISS": 1.01, "r²SCAN": 0.48}, {"member": "3.3 Å into the amorphous ZrO₂ from interface 3, the second interface of SiO₂ with ZrO₂ (started beside O184)", "note": "In HSE06's charge 0 the H is no atom or hydride, but still a proton on an anion, and each electron beyond charge +1 lies on the stack's own atoms beside it. In a cell of twice the area, charge −1 relaxed to other bonds, which is part of its change there.", "HSE06": 0.84, "HISS": 1.01, "r²SCAN": 0.48}, {"member": "2.6 Å into the amorphous ZrO₂ from interface 3, the second interface of SiO₂ with ZrO₂ (started beside O235)", "HSE06": 1.37, "HISS": 1.59, "r²SCAN": 0.98}, {"member": "1.8 Å into the amorphous ZrO₂ from interface 3, the second interface of SiO₂ with ZrO₂ (started beside O159)", "note": "In HSE06's charge 0 the H is no atom or hydride, but still a proton on an anion, and each electron beyond charge +1 lies on the stack's own atoms beside it. A cell of twice the area moves HSE06's energy of charge −1 by -0.45 eV, so the values aren't converged to better than that. In a cell of twice the area, charge −1 relaxed to other bonds, which is part of its change there.", "HSE06": 0.62, "r²SCAN": 0.44}, {"member": "2.2 Å into the amorphous SiO₂ from interface 3, the second interface of SiO₂ with ZrO₂ (started beside O223)", "HISS": 1.54, "r²SCAN": 1.06}, {"member": "2.2 Å into the amorphous SiO₂ from interface 3, the second interface of SiO₂ with ZrO₂ (started beside O145)", "note": "In charge −1 the atoms ended in different forms in HSE06 and r²SCAN, so part of their difference is one of structure."}, {"member": "2.0 Å into the amorphous SiO₂ from interface 4, the lower (001) face of Si under SiO₂ (started beside O186)", "note": "In a cell of twice the area, charge −1 relaxed to other bonds, which is part of its change there.", "HSE06": 0.76, "HISS": 0.9, "r²SCAN": 0.52}]}, {"quantity": "the level 0/−1, in eV over the valence edge of Si", "methods_and_checks": ["Plane-wave PAW DFT, with waves that fade out about a cutoff of 510 eV and end at 561, the one k-point (¼, ¼, ¼) and 0.01 eV of Gaussian smearing. The meta-GGA r²SCAN and the screened hybrid HSE06 each relaxed all the atoms, at a fixed lattice. Each cell is a periodic stack of 200 to 350 atoms or so, and a charge's images are corrected for in a model of layered dielectrics. Each charge has the lowest form that a search found near that site with the charge kept at the defect. Where a level lies outside the stack's gap, one of its charges is only metastable, and may lie several eV over a form that gives its carrier to the bands. A layer's band edges are calculated apart, in the same functional on a k-mesh, and lined up by the potential at its inner atoms. They are the bulk material's, and lack a thin layer's confinement, though a monolayer's are those of the lone sheet. A crystal's have r²SCAN's shift from spin–orbit coupling, which nothing else has, and a glass's lie in the tails of its bands. Against 10 measured levels of dangling bonds at Si and SiC under SiO₂, HSE06 was 0.58 eV off on average (28% of the gap). That failed our check, as it did no better between like cases than predicting no change. On Si its +1/0 levels were on average 0.31 eV too low (28%), and its 0/−1 levels 0.13 eV too high (12%). On SiC those of a C adatom over a second-layer C, which may not be the measured centre, were 2.01 eV too high (62%). Against 46 measured levels of main-group defects in bulk crystals, placed in the middle of such stacks' channels, HSE06 gave a value for 43, and was 0.13 eV off on average (7% of the gap). That missed our marks, but beat predicting no change between like cases. Against 24 measured levels of transition metals placed likewise, HSE06 was 0.18 eV off on average (13% of the gap). That passed our check. Against 9 measured levels in insulators, which are less surely assigned, HSE06 gave a value for 7, and was 0.54 eV off on average (8% of the insulator's calculated gap), mostly too low. That missed our marks, but beat predicting no change between like cases. Against 36 measured valence offsets at insulators, HSE06 was 0.73 eV off on average (36% of their size), mostly too low. That missed our marks, but beat predicting no change between like cases. HSE06's isotropic hyperfine couplings were a median of 22% from 9 measured ones. That missed our marks, but beat predicting no change between like cases."], "members": [{"member": "in charge 0, 1.0 Å into the amorphous ZrO₂ from interface 3, the second interface of SiO₂ with ZrO₂; in charge −1, 3.3 Å into the amorphous ZrO₂ from interface 3, the second interface of SiO₂ with ZrO₂ (started beside O184)", "note": "In HSE06 these two charges are never the lowest together. In HSE06's charge 0 the H is no atom or hydride, but still a proton on an anion, and each electron beyond charge +1 lies on the stack's own atoms beside it. In a cell of twice the area, charge −1 relaxed to other bonds, which is part of its change there.", "HSE06": -0.9, "HISS": -0.69, "TASK": -1.54, "r²SCAN": -1.3}, {"member": "in charge 0, 1.4 Å into the amorphous ZrO₂ from interface 3, the second interface of SiO₂ with ZrO₂; in charge −1, 1.8 Å into the amorphous ZrO₂ from interface 3, the second interface of SiO₂ with ZrO₂ (started beside O159)", "note": "In HSE06 these two charges are never the lowest together. In HSE06's charge 0 the H is no atom or hydride, but still a proton on an anion, and each electron beyond charge +1 lies on the stack's own atoms beside it. A cell of twice the area moves HSE06's energy of charge −1 by -0.45 eV, so the values aren't converged to better than that. In a cell of twice the area, charge −1 relaxed to other bonds, which is part of its change there.", "HSE06": -0.33, "TASK": -0.56}, {"member": "in charge 0, 0.3 Å into the amorphous SiO₂ from interface 4, the lower (001) face of Si under SiO₂; in charge −1, 2.2 Å into the amorphous SiO₂ from interface 3, the second interface of SiO₂ with ZrO₂ (started beside O223)", "note": "In HSE06 these two charges are never the lowest together.", "HSE06": -0.29, "HISS": -0.21, "TASK": -0.39, "r²SCAN": -0.38}]}, {"quantity": "the level +1/0, in eV over the valence edge of Si", "methods_and_checks": ["Plane-wave PAW DFT, with waves that fade out about a cutoff of 510 eV and end at 561, the one k-point (¼, ¼, ¼) and 0.01 eV of Gaussian smearing. The meta-GGA r²SCAN and the screened hybrid HSE06 each relaxed all the atoms, at a fixed lattice. Each cell is a periodic stack of 200 to 350 atoms or so, and a charge's images are corrected for in a model of layered dielectrics. Each charge has the lowest form that a search found near that site with the charge kept at the defect. Where a level lies outside the stack's gap, one of its charges is only metastable, and may lie several eV over a form that gives its carrier to the bands. A layer's band edges are calculated apart, in the same functional on a k-mesh, and lined up by the potential at its inner atoms. They are the bulk material's, and lack a thin layer's confinement, though a monolayer's are those of the lone sheet. A crystal's have r²SCAN's shift from spin–orbit coupling, which nothing else has, and a glass's lie in the tails of its bands. Against 10 measured levels of dangling bonds at Si and SiC under SiO₂, HSE06 was 0.58 eV off on average (28% of the gap). That failed our check, as it did no better between like cases than predicting no change. On Si its +1/0 levels were on average 0.31 eV too low (28%), and its 0/−1 levels 0.13 eV too high (12%). On SiC those of a C adatom over a second-layer C, which may not be the measured centre, were 2.01 eV too high (62%). Against 46 measured levels of main-group defects in bulk crystals, placed in the middle of such stacks' channels, HSE06 gave a value for 43, and was 0.13 eV off on average (7% of the gap). That missed our marks, but beat predicting no change between like cases. Against 24 measured levels of transition metals placed likewise, HSE06 was 0.18 eV off on average (13% of the gap). That passed our check. Against 9 measured levels in insulators, which are less surely assigned, HSE06 gave a value for 7, and was 0.54 eV off on average (8% of the insulator's calculated gap), mostly too low. That missed our marks, but beat predicting no change between like cases. Against 36 measured valence offsets at insulators, HSE06 was 0.73 eV off on average (36% of their size), mostly too low. That missed our marks, but beat predicting no change between like cases. HSE06's isotropic hyperfine couplings were a median of 22% from 9 measured ones. That missed our marks, but beat predicting no change between like cases."], "members": [{"member": "in charge +1, 2.0 Å into the amorphous ZrO₂ from interface 3, the second interface of SiO₂ with ZrO₂; in charge 0, 1.0 Å into the amorphous ZrO₂ from interface 3, the second interface of SiO₂ with ZrO₂ (started beside O184)", "note": "In HSE06 these two charges are never the lowest together. In HSE06's charge 0 the H is no atom or hydride, but still a proton on an anion, and each electron beyond charge +1 lies on the stack's own atoms beside it. In a cell of twice the area, charge −1 relaxed to other bonds, which is part of its change there.", "HSE06": 1.87, "HISS": 2.0, "TASK": 1.71, "r²SCAN": 1.58}, {"member": "in charge +1, 1.4 Å into the amorphous ZrO₂ from interface 3, the second interface of SiO₂ with ZrO₂; in charge 0, 1.4 Å into the amorphous ZrO₂ from interface 3, the second interface of SiO₂ with ZrO₂ (started beside O159)", "note": "In HSE06 these two charges are never the lowest together. In HSE06's charge 0 the H is no atom or hydride, but still a proton on an anion, and each electron beyond charge +1 lies on the stack's own atoms beside it. A cell of twice the area moves HSE06's energy of charge −1 by -0.45 eV, so the values aren't converged to better than that. In a cell of twice the area, charge −1 relaxed to other bonds, which is part of its change there.", "HSE06": 1.36, "HISS": 1.51, "TASK": 1.09}, {"member": "in charge +1, 1.2 Å into the amorphous SiO₂ from interface 3, the second interface of SiO₂ with ZrO₂; in charge 0, 0.3 Å into the amorphous SiO₂ from interface 4, the lower (001) face of Si under SiO₂ (started beside O223)", "note": "In HSE06 these two charges are never the lowest together.", "HISS": 1.64, "TASK": 0.79, "r²SCAN": 0.8}]}, {"quantity": "the formation energy of charge 0, in eV, with atoms exchanged with their elements", "methods_and_checks": ["Plane-wave PAW DFT, with waves that fade out about a cutoff of 510 eV and end at 561, the one k-point (¼, ¼, ¼) and 0.01 eV of Gaussian smearing. The meta-GGA r²SCAN and the screened hybrid HSE06 each relaxed all the atoms, at a fixed lattice. Each cell is a periodic stack of 200 to 350 atoms or so, and a charge's images are corrected for in a model of layered dielectrics. Each charge has the lowest form that a search found near that site with the charge kept at the defect. Where a level lies outside the stack's gap, one of its charges is only metastable, and may lie several eV over a form that gives its carrier to the bands. A layer's band edges are calculated apart, in the same functional on a k-mesh, and lined up by the potential at its inner atoms. They are the bulk material's, and lack a thin layer's confinement, though a monolayer's are those of the lone sheet. A crystal's have r²SCAN's shift from spin–orbit coupling, which nothing else has, and a glass's lie in the tails of its bands. Against 10 measured levels of dangling bonds at Si and SiC under SiO₂, HSE06 was 0.58 eV off on average (28% of the gap). That failed our check, as it did no better between like cases than predicting no change. On Si its +1/0 levels were on average 0.31 eV too low (28%), and its 0/−1 levels 0.13 eV too high (12%). On SiC those of a C adatom over a second-layer C, which may not be the measured centre, were 2.01 eV too high (62%). Against 46 measured levels of main-group defects in bulk crystals, placed in the middle of such stacks' channels, HSE06 gave a value for 43, and was 0.13 eV off on average (7% of the gap). That missed our marks, but beat predicting no change between like cases. Against 24 measured levels of transition metals placed likewise, HSE06 was 0.18 eV off on average (13% of the gap). That passed our check. Against 9 measured levels in insulators, which are less surely assigned, HSE06 gave a value for 7, and was 0.54 eV off on average (8% of the insulator's calculated gap), mostly too low. That missed our marks, but beat predicting no change between like cases. Against 36 measured valence offsets at insulators, HSE06 was 0.73 eV off on average (36% of their size), mostly too low. That missed our marks, but beat predicting no change between like cases. HSE06's isotropic hyperfine couplings were a median of 22% from 9 measured ones. That missed our marks, but beat predicting no change between like cases."], "members": [{"member": "1.4 Å into the amorphous ZrO₂ from interface 3, the second interface of SiO₂ with ZrO₂ (started beside O159)", "note": "In HSE06's charge 0 the H is no atom or hydride, but still a proton on an anion, and each electron beyond charge +1 lies on the stack's own atoms beside it. A cell of twice the area moves HSE06's energy of charge −1 by -0.45 eV, so the values aren't converged to better than that. In a cell of twice the area, charge −1 relaxed to other bonds, which is part of its change there.", "HSE06": 0.95, "HISS": 0.91}, {"member": "1.0 Å into the amorphous ZrO₂ from interface 3, the second interface of SiO₂ with ZrO₂ (started beside O184)", "note": "In HSE06's charge 0 the H is no atom or hydride, but still a proton on an anion, and each electron beyond charge +1 lies on the stack's own atoms beside it. In a cell of twice the area, charge −1 relaxed to other bonds, which is part of its change there.", "HSE06": 1.74, "HISS": 1.7, "r²SCAN": 1.77}, {"member": "0.3 Å into the amorphous SiO₂ from interface 4, the lower (001) face of Si under SiO₂ (started beside O223)", "HSE06": 1.62, "HISS": 1.75, "r²SCAN": 1.44}], "agreement": {"margin": 0.05, "all methods": {"on_each_member's_sign": {"agree": 3, "disagree": 0}, "on_each_pair's_order": {"agree": 2, "disagree": 0, "too_close_to_tell": 1}}, "HISS against HSE06": {"on_each_member's_sign": {"agree": 3, "disagree": 0}, "on_each_pair's_order": {"agree": 2, "disagree": 0, "too_close_to_tell": 1}, "mean_difference": 0.0167, "mean_absolute_difference_as_percent_of_the_mean_size": 4.9, "mean_absolute_difference_in_changes_between_members_as_percent_of_their_mean_size": 21.5}, "r²SCAN against HSE06": {"on_each_member's_sign": {"agree": 2, "disagree": 0}, "on_each_pair's_order": {"agree": 1, "disagree": 0}, "mean_difference": -0.075, "mean_absolute_difference_as_percent_of_the_mean_size": 6.3, "mean_absolute_difference_in_changes_between_members_as_percent_of_their_mean_size": 175.0}}}]}